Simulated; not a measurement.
{"formula": "KF", "space_group": "Fm-3m", "property": "the gap and the moments in a hybrid functional", "method": {"name": "a hybrid functional, starting from the crystal as relaxed in r²SCAN", "program": "dft", "settings": {"hybrid": "PBE0"}, "run_in": "PBE0", "as_run": ["The DFT code calculated the crystal as relaxed in r²SCAN, with no atom moved, in PBE0, which has 25% exact exchange at every range, with the rest of exchange and correlation from PBE."], "in_general": "Bands and any moments are made self-consistent in the hybrid from the ground state's magnetic order, with atoms held and without spin–orbit coupling. The less a crystal screens, the more exact exchange it needs. In our tests against 125 nonmagnetic solids' measured gaps, HSE06 was mostly nearer where PBE0 gave under 5 eV, which averaged 0.5 too wide. PBE0 was nearer above. Beyond 6.5 eV both fell short. The DFT code gives the levels and the moments, and our own scripts find the band edges among them."}, "notes": ["The DFT code calculated the crystal as relaxed in r²SCAN, with no atom moved, in PBE0, which has 25% exact exchange at every range, with the rest of exchange and correlation from PBE."], "values": {"band_gap_by_PBE0_in_eV": 9.04}, "structure": {"cell": {"a": 5.318}, "sites": [["K", "4a", 0, 0, 0], ["F", "4b", 0.5, 0.5, 0.5]], "relaxed_in": "r²SCAN", "starting_structure": "a measured one from the Crystallography Open Database"}, "notes_on_the_results": {"notes": ["Band gap (PBE0): 9.04 eV, direct, at Γ. r²SCAN's own gap is 6.91 eV, and direct."]}, "run_times": {"this_calculation": ["PBE0 single point with band energies (2 atoms, 5×5×5 k-mesh, bands at 4 k-points): 9 s on 16 vCPUs (AMD EPYC)."]}}